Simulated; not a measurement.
{"fragment": "CpH", "formula": "C5H6", "abbreviations": {"CpH": "cyclopentadiene, C5H6"}, "face": "Mo(110)", "about": "Part of a network of reactions for the thermal atomic layer deposition of Mo on itself. The slab was cut from the crystal at rev-vdW-DF2's lattice (a = 3.149 Å), and is 6.7 Å thick, with its lowest 50% of atoms held. In rev-vdW-DF2's tests of this slab with Cl, CO and an adatom, a finer k-mesh than the energies' moved an energy of adsorption by up to 0.03 eV (1.5%), a wider cell (where the site was the same) by 0.02 eV (0.8%), and more held layers by 0.02 eV (0.9%), where the percentages are of those energies' mean size. ", "method": "Plane-wave PAW DFT. rev-vdW-DF2 made the structures and vibrations, from starts that learned potentials proposed, and r²SCAN+rVV10, optB88-vdW and RPBE are single points on those structures. optB88-vdW is close kin to rev-vdW-DF2, so their agreement shows little, and RPBE has no dispersion, so it binds large fragments too weakly. A star marks what is adsorbed. Each fragment is alone in its cell on a clean face, where a film that grows is crowded and rough. Energies are electronic, with no zero-point energy unless they say so. The slab is Mo64, with its lowest 32 atoms held, in a cell of 1.12 nm² by 22.5 Å, with a dipole correction. Its k-mesh is 2×2 shifted for structures and 3×3 for energies, which are extrapolated from a Gaussian smearing of 0.2 eV. Each energy had a search for lower electronic states. rev-vdW-DF2's also tested for a magnet, and the other methods have spin only where it found one. Free molecules and solids were relaxed in rev-vdW-DF2 too, in cells and meshes of their own, and each method has one cutoff for them and the slab. Atoms count as bonded within 1.22 times the sum of their covalent radii plus 0.1 Å, and hollows of different stacking aren't told apart. Wavenumbers are with the slab held still, so by the reduced mass the stretch of a bond to one of its atoms is too low, by up to about half where that atom is much the lighter.", "search": "The learned potential PET-MAD relaxed 64 starts, which were made by docking it at random sites. It then tried 32 changes to the lowest. Another learned potential relaxed 96 more starts. DFT relaxed 5 of the proposed structures.", "known_errors": ["Against 9 binding energies of H, O and small molecules on Ru, Rh and Ir, derived from measurements, the mean absolute error was 0.33 eV (29% of the mean size) in rev-vdW-DF2, 0.49 (43%) in r²SCAN+rVV10, 0.33 (29%) in optB88-vdW and 0.29 (25%) in RPBE. In rev-vdW-DF2, all of them were too strong. RPBE's error is mostly that of NH₃ and two alkanes, which it binds too weakly or not at all. In rev-vdW-DF2, 7 differences between them of over 0.2 eV (0.61 on average) were 25% off, and 100% had the right sign. So rev-vdW-DF2 missed our pass mark (0.2 eV and 25%, with differences under 50% off and 85% right in sign). Trends between faces are barely tested. No measured case had a halogen, a precursor or a large ligand, or was on Mo or a compound.", "A random 75 early fragments were searched again, about three times as hard and from another seed. In rev-vdW-DF2 that found a state over 0.1 eV lower (3% of a mean formation energy) in 6 of them, by at most 0.8 eV. The larger ones among them had had about 50 to 65 starts on PET-MAD, where later ones have 112."], "first_starts_that_became_something_else_on_PET-MAD": {"cyclo[CCCH2CHCH]* + 2 H*": 2, "cyclo[CCHCH2CHCH]* + H*": 1}, "adsorption_energy_eV": {"reaction": "CpH(g) → CpH*", "rev-vdW-DF2": -2.52, "r²SCAN+rVV10": -2.81, "optB88-vdW": -2.36, "RPBE": -1.12, "range": "1.69 eV, 77% of their mean size (0.45 eV without RPBE)", "signs": "agree"}, "formation_energy_eV": {"reaction": "5 CH4(g) → CpH* + 7 H2(g)", "rev-vdW-DF2": 3.48, "r²SCAN+rVV10": 3.95, "optB88-vdW": 3.61, "RPBE": 5.38, "range": "1.90 eV, 46% of their mean size (0.47 eV without RPBE)", "signs": "agree"}, "desorption": {"about": "Whole, by detailed balance with an ideal gas, assuming that every collision sticks with no barrier, on 15 sites a nm². It may react sooner. The adsorbate's atoms vibrate harmonically on a rigid slab, with imaginary modes and those under 50 cm⁻¹ raised to that, which understates the entropy of what is loosely bound.", "°C": [200, 300, 400], "rev-vdW-DF2_zero_point_change_on_adsorbing_eV": -0.04, "free_energy_of_adsorption_at_10_Pa_eV": {"rev-vdW-DF2": [-1.21, -0.93, -0.65], "r²SCAN+rVV10": [-1.5, -1.22, -0.94], "optB88-vdW": [-1.05, -0.77, -0.49], "RPBE": [0.19, 0.48, 0.75]}, "log10_rate_constant_per_s": {"rev-vdW-DF2": [-8.9, -4.2, -0.9], "r²SCAN+rVV10": [-12.0, -6.7, -3.1], "optB88-vdW": [-7.2, -2.8, 0.3], "RPBE": [6.1, 8.1, 9.6], "range": [18.1, 14.8, 12.7], "range_without_RPBE": [4.8, 3.9, 3.4]}}, "in_rev-vdW-DF2": {"bonded": "C to 1 Mo (×2); C to 2 Mo (×2)", "bonds_to_the_slab_Å": {"C1–Mo(s)": [2.24], "C3–Mo(s)": [2.24], "C5–Mo(s)": [2.35, 2.43], "C10–Mo(s)": [2.35, 2.43]}, "own_bonds_Å": {"C1–C3": 1.44, "C3–C5": 1.47, "C5–C7": 1.52, "C1–C10": 1.47, "C7–C10": 1.52}, "bader_charge_e": -0.83, "bader_charges_e": {"C1": -0.2, "C3": -0.2, "C5": -0.29, "C7": 0.05, "C10": -0.29}, "work_function_eV": {"clean": 4.84, "with_it": 4.17}, "d_band_centre_of_the_bonded_atoms_when_clean_eV": -0.21, "largest_move_of_a_slab_atom_Å": 0.23, "wavenumbers_cm-1": "96 130 148 272 328 355 466 561 664 704 745 748 871 875 902 929 964 965 985 993 1028 1143 1199 1222 1286 1294 1465 2702 2816 2818 2851 3033 3046", "poses_and_their_eV_above_it_on_the_structures_mesh": [["C to 1 Mo (×2); C to 2 Mo (×2)", 0.0], ["C to 2 Mo (×2); C to 1 Mo (×3); H to 1 Mo", 0.01], ["C to 2 Mo (×3); C to 1 Mo (×2); H to 1 Mo", 0.08], ["C to 1 Mo (×2); C to 2 Mo (×3); H to 1 Mo", 0.08]], "structure_Å": "C1 0.00 0.00 2.29; H2 1.00 0.29 2.62; C3 -1.18 0.83 2.29; H4 -1.24 1.88 2.62; C5 -2.32 -0.06 2.07; H6 -3.33 0.35 2.30; C7 -1.90 -1.44 2.57; H8 -1.99 -1.56 3.67; H9 -2.50 -2.29 2.15; C10 -0.46 -1.38 2.07; H11 0.26 -2.19 2.31; Mo(s) -0.87 0.03 0.23; Mo(s) -3.62 0.08 0.03; Mo(s) 0.11 -2.55 0.03"}, "run_times": ["a search for a fragment's poses with the learned potential PET-MAD (75 atoms): 205 s on 16 vCPUs (AMD EPYC).", "relaxations with a learned potential, and not DFT (75 atoms): 13 s on one shared H100.", "rev-vdW-DF2 relaxation of a slab, 6 runs (64 to 75 atoms): 29 to 100 s each on 16 vCPUs (AMD EPYC).", "rev-vdW-DF2 single point on a slab, with a search for lower electronic states, 4 runs (64 to 75 atoms): 19 to 323 s each on 16 vCPUs (AMD EPYC).", "r²SCAN+rVV10 single point on a slab, with a search for lower electronic states, 2 runs (64 to 75 atoms): 123 to 127 s each on 16 vCPUs (AMD EPYC).", "optB88-vdW single point on a slab, with a search for lower electronic states, 2 runs (64 to 75 atoms): 37 to 46 s each on 16 vCPUs (AMD EPYC).", "RPBE single point on a slab, with a search for lower electronic states, 2 runs (64 to 75 atoms): 32 to 35 s each on 16 vCPUs (AMD EPYC).", "rev-vdW-DF2 force constants of an adsorbate by finite differences in the DFT code, 2 runs (75 atoms): 372 to 1,302 s each on 16 vCPUs (AMD EPYC, Intel Xeon)."]}